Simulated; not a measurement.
{"formula": "Sc3FeGa5", "space_group": "Amm2", "property": "magnetic ground state among collinear orders", "method": {"name": "r²SCAN", "program": "dft", "known_error": "On metals of V to Ni other than oxides and halides in our tests, it told rightly whether a magnet has a net moment or is an antiferromagnet in 82 of 96, made strong magnets' net moments 14% too large on average, and gave moments to 13 of 22 that have no magnetic order. Its competing phases and elements may have used any of our builds. Put on one zero, their energies agreed within 0.13 meV per atom in nine of ten, but about one magnetic run in fifty ended in another state."}, "notes": ["The moments are spins alone, and a site's is that within a sphere whose radius is about 0.4 of its atom's shortest bond.", "A label such as Sc1 counts that element's sites, in the structure's order.", "Moments that are too large can reverse the polarisation's sign, as they do in iron.", "r²SCAN puts the magnetic metals Cr, Fe and Co too low in energy beside many of their compounds, so one that has been made can seem unstable, most of all where that element is among its competing phases.", "In our tests r²SCAN made most magnetic metals' net moments too large, a few by over half. A weak moment can be several times too large, and even a large one may not be real."], "caution": "Some of these results are doubtful; see the notes after them.", "values": {"magnetic_order": "ferromagnetic", "kind_of_order_is_decided_in_this_method": false, "net_moment_μB_per_formula_unit": 1.75, "magnetisation_T": 0.13, "site_moments_μB": {"Sc1": -0.08, "Sc2": -0.11, "Fe": 2.38}, "spin_polarisation_at_fermi_level_percent": -61, "list_of_orders": [{"order": "parallel spins", "energy_meV_per_magnetic_atom": 0}, {"order": "spins opposed in none of the Fe–Fe pairs at 4.06 Å, half at 6.46 Å and 3/4 at 6.74 Å", "energy_meV_per_magnetic_atom": 4.0}, {"order": "spins opposed in none of the Fe–Fe pairs at 4.06 Å, none at 6.46 Å and all at 6.74 Å", "energy_meV_per_magnetic_atom": 7.8}, {"order": "spins opposed in none of the Fe–Fe pairs at 4.06 Å, all at 6.46 Å and half at 6.74 Å", "energy_meV_per_magnetic_atom": 11.2}, {"order": "spins opposed in all of the Fe–Fe pairs at 4.06 Å, none at 6.46 Å and all at 6.74 Å", "energy_meV_per_magnetic_atom": 45}]}, "structure": {"cell": {"a": 4.055, "b": 11.824, "c": 6.465}, "sites": [["Sc", "2a", 0, 0, 0], ["Sc", "4d", 0, 0.211, 0.3466], ["Fe", "2b", 0.5, 0, 0.3209], ["Ga", "2a", 0, 0, 0.542], ["Ga", "4e", 0.5, 0.1311, 0.6618], ["Ga", "4e", 0.5, 0.1574, 0.0605]], "relaxed_in": "r²SCAN", "starting_structure": "a guess, made by putting other elements into another crystal's structure, and relaxing or resizing it with learned potentials"}, "ground_state": {"method": "r²SCAN", "program": "dft", "energy_above_hull_meV_per_atom": 35}, "notes_on_the_results": {"notes": ["By their coarse meshes of k-points, the list's energies can be several meV off.", "The polarisation is averaged over about 0.1 eV, and is negative since it favours the minority spin.", "The magnetic order is undecided, since the lowest states are too close to rank with confidence. One of them has opposed spins and no net moment, and the values are for another.", "This is the lowest state found from 12 collinear starts. The list's distances and energies, per Fe, are from rougher runs with fewer k-points, on the structure relaxed from parallel spins. With the two compared states relaxed and with the full k-points, the best other state (spins opposed in none of the pairs at 4.06 Å, none at 6.46 Å and all at 6.74 Å) lies 0.3 meV per Fe higher. The list leaves out further states, from +48 up."]}}